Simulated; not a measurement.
{"formula": "K3AmSi2O7", "space_group": "Cmcm", "property": "orbital make-up of the electronic states", "method": {"name": "r²SCAN, with Löwdin's projections of the states", "program": "our DFT code", "known_error": "In our tests on 61 crystals, our DFT code and VASP agreed within 0.05 eV on a centre and 1 point on a share nine times in ten, but another choice of orbitals often changes a share by 10 to 60% of itself, and typically moves a centre by 0.1 eV, or by 0.3 for an early metal's d and 0.7 for a metal's p."}, "notes": ["Our DFT code projects the states on free atoms' orbitals, made orthogonal by Löwdin's method, and our own script averages over energy, so counts and shares are approximate.", "A shell's centre is the mean energy of the middle 80% of its filled states, over all its element's atoms, and its marks are the means around their 10% and 90% points. Its count includes its share of the bonds, so a formally empty shell has one too.", "What a shell has below the lowest energy that is counted, as in the 2s bands of N, O and F, is left out, so its count can be short.", "Energies are from the valence-band top, and states are counted down to −12 eV, or −17 for K 3p. A shell may have gaps between its marks, so its centre is a mean and needn't be a level. Weight in a distant band can pull a mark far out, and the centre too.", "In reality the 5f states of Am are much changed by spin–orbit coupling and by correlation, which are left out, so their figures are only a rough guide.", "The shares of the highest filled and the lowest empty state are means over any states that are degenerate with them. Those within 0.3 eV can differ, since a flatter band nearby can outweigh that state.", "The rest of the states lies in shells that aren't named, such as most elements' outer s, or in no orbital, as between the atoms. Most metals' empty p shells aren't projected on, so their neighbours' counts and shares take in part of that weight.", "The d shell of Am is wide enough to take in part of the neighbours' states, so its weight in the filled states can be too high.", "The remaining notes are on the crystal's structure and ground state.", "One compound that might be among its lowest competing phases, KAm₉Si₆O₂₆ (structure by analogy, space group P3, with 42 atoms in its primitive cell), went uncalculated, so the energy above the hull may be too low.", "Nearly all the compounds of Am from which the hull is built are copies of like elements' compounds, so a missing competing phase is likelier than usual.", "A partly filled 5f shell has several states in r²SCAN, and a calculation can end in one that is up to 0.1 eV per atom above the lowest, with another gap and another ranking of the magnetic orders. An order of the 5f electrons can distort a crystal far more here than it really does: in our tests it strained a cubic one by 3.5%. In our tests against measurement, r²SCAN bound trivalent americium too weakly, by about 0.8 eV for each Am atom, and tetravalent by 0.4. So it can make americium divalent where it really isn't.", "The ground state's moments on americium are the spins alone, without the orbital moments that spin–orbit coupling brings. In trivalent americium, the usual kind, the orbital moment cancels the spin, so americium may really have no moment.", "r²SCAN puts the filled 5f levels of americium too high and the empty ones too low, so the real gap may be much wider than r²SCAN's, as it was by 1.5 to 2 eV in our tests of three dioxides.", "With spin–orbit coupling a gap in r²SCAN is usually too narrow, so it needn't be nearer the real one than the gap without.", "r²SCAN can choose the wrong magnetic order, or give one to a crystal that really has none."], "caution": "The crystal's structure or ground state is in some doubt; see the notes after the results.", "structure": {"cell": {"a": 5.831, "b": 10.147, "c": 14.231}, "sites": [["K", "4c", 0, 0.0254, 0.25], ["K", "8f", 0, 0.3245, 0.5927], ["Am", "4a", 0, 0, 0], ["Si", "8f", 0, 0.3418, 0.136], ["O", "4c", 0, 0.3074, 0.25], ["O", "8f", 0, 0.1999, 0.0831], ["O", "16h", 0.2286, 0.4251, 0.1096]], "relaxed_in": "r²SCAN", "starting_structure": "a guess, made by putting other elements into another crystal's structure, with its cell estimated from like compounds, by learned potentials and a fit to DFT's volumes"}, "values": {"filled_shells": {"K 3p": {"electrons_per_atom": 6.0, "centre_eV": -14.22, "lower_mark_eV": -14.5, "upper_mark_eV": -13.8}, "Am 6d": {"electrons_per_atom": 1.2, "centre_eV": -4.73, "lower_mark_eV": -6.8, "upper_mark_eV": -3.2}, "Am 5f": {"electrons_per_atom": 6.2, "centre_eV": -0.69, "lower_mark_eV": -2.7, "upper_mark_eV": -0.1}, "Si 3p": {"electrons_per_atom": 0.9, "centre_eV": -5.82, "lower_mark_eV": -8.0, "upper_mark_eV": -4.0}, "O 2p": {"electrons_per_atom": 5.1, "centre_eV": -4.27, "lower_mark_eV": -6.9, "upper_mark_eV": -2.7}}, "shares_within_0.3_eV_of_the_valence_band_top_percent": {"Am 5f": 88, "O 2p": 10, "the rest": 2}, "shares_within_0.3_eV_of_the_conduction_band_bottom_percent": {"Am 5f": 90, "O 2p": 7, "the rest": 3}, "shares_of_the_highest_filled_state_percent": {"Am 5f": 85, "O 2p": 13, "the rest": 2}, "shares_of_the_lowest_empty_state_percent": {"Am 5f": 91, "O 2p": 5, "Si 3p": 1, "the rest": 3}, "other_spins_edge_below_the_valence_band_top_eV": 2.29, "other_spins_edge_above_the_conduction_band_bottom_eV": 1.39, "top_and_bottom_have_opposite_spins": false}, "ground_state": {"method": "r²SCAN", "program": "our DFT code", "energy_above_hull_meV_per_atom": 6, "magnetic_order": "ferromagnetic", "kind_of_order_is_decided_in_this_method": false}, "notes_on_the_results": {"notes": ["The highest energy at which K 3p holds most of the states is −13.76 eV, and the next band begins 3.95 eV above that.", "The remaining notes are on the crystal's structure and ground state.", "The crystal's relaxation began in space group P6_3/mmc with 26 atoms in the primitive cell, and didn't keep that symmetry.", "The crystal lies 6 meV per atom above another structure of this formula, one built by analogy with a form of K₃SmSi₂O₇, in space group P6_3/mcm.", "The magnetic order is undecided, since the lowest states are too close to rank with confidence."]}, "run_times": {"this_property": ["Our DFT code, r²SCAN single point with density of states, 2 runs (26 atoms, 484-point k-mesh for the density of states, spin-polarised): 87 s (108 k-points) and 3.5 min (192 k-points) on 16 vCPUs."]}}